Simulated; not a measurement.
{"formula": "Yb2Ti2O7", "space_group": "Fd-3m", "property": "relaxed structure and ground state", "method": {"name": "revPBE+D3", "program": "dft", "in_general": "The crystal is relaxed with density functional theory in a plane-wave PAW code, using revPBE+D3, with spin. That is revPBE, a GGA functional, with the D3(BJ) correction for dispersion forces. DFT starts from a learned potential's guess (PET-MAD or PET-OMat) where that lies near the starting structure, and from the starting structure too where the guess goes far. A few collinear magnetic orders are tried wherever a moment survives, and the relaxation keeps the starting symmetry unless such an order lowers it. All this is at 0 K, for perfectly ordered crystals, without zero-point energy, spin–orbit coupling or a Hubbard U.", "caveats": ["The ground state's runs didn't search the filling of the open d or f shell, so a state of lower energy, perhaps with a gap, may have been missed."]}, "notes": ["Yb's 4f electrons are in the valence. Functionals often place such levels poorly, and we haven't tested revPBE+D3 on them."], "caution": "Some of these results are doubtful; see the notes after them.", "values": {"volume_Å3_per_atom": 11.55, "density_g_per_cm3": 7.24, "formation_energy_eV_per_atom": -3.006, "band_gap_eV": 0.0, "magnetic_order": "ferromagnetic", "net_spin_moment_μB_per_formula_unit": 2.0, "largest_atomic_spin_moment_μB": 0.78}, "structure": {"origin_choice": 2, "cell": {"a": 10.054}, "sites": [["Yb", "16c", 0, 0, 0], ["Ti", "16d", 0.5, 0.5, 0.5], ["O", "8a", 0.125, 0.125, 0.125], ["O", "48f", 0.4194, 0.125, 0.125]], "relaxed_in": "revPBE+D3", "starting_structure": "a measured one from the Crystallography Open Database", "before_relaxation": {"space_group": "Fd-3m", "origin_choice": 2, "cell": {"a": 10.034}, "sites": [["Yb", "16c", 0, 0, 0], ["Ti", "16d", 0.5, 0.5, 0.5], ["O", "8a", 0.125, 0.125, 0.125], ["O", "48f", 0.419, 0.125, 0.125]]}}, "measured": ["Measured at 293 K: a = 10.034 Å (Uno et al., Journal of the Ceramic Society of Japan 126, 341, 2018; COD 1549366). The relaxed volume is 0.6% larger. In the measured cell, the relaxed fractional coordinates put every atom within 0.01 Å of its measured place."], "notes_on_the_results": {"notes": ["Relaxed Yb₂Ti₂O₇: space group Fd-3m, 22 atoms in the primitive cell, 11.55 Å³ per atom, 7.24 g/cm³", "Neighbours: Yb has 8 O (2 at 2.18 and 6 at 2.46 Å, the nearest two 180° apart). Ti has 6 O at 1.95 Å [TiO₆ octahedron, angles 83 to 97°]. O1 has 4 Yb at 2.18 Å. O2 has 2 Ti at 1.95 Å (131° apart) and 2 Yb at 2.46 Å. The shortest Yb–Yb distance is 3.55 Å, Yb–Ti 3.55 Å and Ti–Ti 3.55 Å.", "Formation energy: −3.006 eV per atom, from fcc Yb (space group Fm-3m), ω-Ti (space group P6/mmm; revPBE+D3 puts this form 19 meV per atom lower than hcp Ti) and O₂ molecules.", "Magnetism: undecided, since the lowest states are too close to rank with confidence. One has opposed spins and no net moment, and the results here are for another, which is ferromagnetic, with a net moment of 2.00 μB per formula unit (μ₀M = 0.183 T). The moments within atomic spheres, whose radii are about 0.4 of each atom's shortest bond and so grow with it, are Yb 0.78, O1 0.11, O2 0.05 μB.", "This is the lowest state found from 14 collinear starts. On the structure relaxed from parallel spins, rougher runs with fewer k-points give the states these energies in meV per Yb, by the share of Yb–Yb pairs that are opposed: parallel, 0; 1/3 at 3.55 Å and 2/3 at 6.16 Å, +3.9; 2/3 at 3.55 Å and 1/3 at 6.16 Å, +5.0; 2/3 at 3.55 Å and 2/3 at 6.16 Å, +5.1. With the full k-points, and relaxed only where that promised a gain, the best other state lies 4.0 meV per Yb higher. The list leaves out the state without moments, which lies at +170.", "Band gap (revPBE+D3): none, or under 0.05 eV, as the valence and conduction bands touch or nearly do. The density of states at the Fermi level, averaged over about 0.1 eV, is 0.67 per eV per atom. Its spin polarisation is 100%, in favour of the minority spin. It is a half-metal: the majority spin has a gap of 2.78 eV, with the Fermi level 0.25 eV above the gap's lower edge."]}, "run_times": {"this_calculation": ["revPBE+D3 single point, 17 runs: from 5 s (22 atoms, 4×4×4 k-mesh, light settings) to 97 s (44 atoms, 32 k-points, spin-polarised, light settings) on 4 vCPUs (AMD EPYC), summing to 12 min.", "revPBE+D3 single point (44 atoms, 216 k-points, spin-polarised): 7.4 min on 16 vCPUs (Intel Xeon).", "revPBE+D3 relaxation (22 atoms, 6×6×6 k-mesh, spin-polarised, 6 steps): 49 s on 16 vCPUs (AMD EPYC).", "revPBE+D3 single point with band energies, 2 runs (22 atoms, 432 k-points, spin-polarised): 19 s (bands at 6 k-points) and 43 s (bands at 45 k-points) on 16 vCPUs.", "s-dftd3, D3 dispersion energies at several volumes (22 atoms): 1 s on 4 vCPUs (Intel Xeon).", "Together these used 3.3 vCPU-hours."]}}